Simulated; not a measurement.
{"formula": "Ba3Bi2MgO9", "space_group": "P-3m1", "property": "band gap", "method": {"name": "HSE06, without phonons or spin–orbit coupling, but for the values that name the coupling", "program": "dft"}, "notes": ["The change that spin–orbit coupling makes to the gap is from HSE06 made self-consistent with it."], "caution": "The crystal's structure or ground state is in some doubt; see the notes after the results.", "structure": {"cell": {"a": 5.932, "c": 7.28}, "sites": [["Ba", "1a", 0, 0, 0], ["Ba", "2d", "1/3", "2/3", 0.3409], ["Bi", "2d", "1/3", "2/3", 0.8212], ["Mg", "1b", 0, 0, 0.5], ["O", "3e", 0.5, 0, 0], ["O", "6i", 0.1659, 0.8341, 0.6682]], "relaxed_in": "r²SCAN", "starting_structure": "a calculated one from the Alexandria database"}, "values": {"band_gap_eV": 0.7, "gap_type": "indirect", "valence_top_at": "A", "conduction_bottom_at": "Γ", "least_direct_gap_eV": 0.78, "least_direct_gap_at": "Γ", "band_gap_with_spin_orbit_eV": 0.74, "gap_type_with_spin_orbit": "indirect, but nearly direct", "least_direct_gap_with_spin_orbit_eV": 0.76}, "ground_state": {"method": "r²SCAN", "program": "dft", "energy_above_hull_meV_per_atom": 0, "band_gap_eV": 0.0, "band_gap_with_spin_orbit_eV": 0.0, "magnetic_order": "none"}, "notes_on_the_results": {"notes": ["The structure was relaxed as a metal's, since r²SCAN leaves it no gap.", "The remaining notes are on the crystal's structure and ground state.", "The ground state's bands, in r²SCAN, touch or overlap only slightly, and that functional can close a real gap."], "on_the_method": {"known_error": "In our tests on 27 semiconductors to which it gave under 1 eV, HSE06 missed the measured gap by 0.2 eV on average."}}, "run_times": {"this_property": ["HSE06 single point with band energies, 3 runs (15 atoms): from 32 s (72 k-points, bands at 3 k-points) to 43 s (100 k-points, bands at 4 k-points) on 16 vCPUs (AMD EPYC), summing to 1.9 min.", "HSE06 single point (15 atoms, 72 k-points): 14 s on 16 vCPUs (AMD EPYC).", "HSE06+SOC single point (15 atoms, 72 k-points): 1.8 min on 16 vCPUs (AMD EPYC).", "HSE06+SOC single point with band energies (15 atoms, 72 k-points, bands at 3 k-points): 2.5 min on 32 vCPUs (AMD EPYC).", "Together these used 2.4 vCPU-hours."]}}